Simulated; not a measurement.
{"formula": "Y3In5", "space_group": "Cmcm", "property": "surface energy and work function", "of": {"face": "(1 1 1)", "termination": "In, with In at 0.16 Å and Y at 0.32 Å beneath it as cut"}, "method": {"name": "r²SCAN on a slab", "program": "dft", "known_error": "In our r²SCAN tests, work functions were 0.2 eV too low on average and up to 0.7 (37 faces of 16 crystals), and five elements' mean surface energies within 21% of measurement; compounds' are untested."}, "notes": ["The surface stress is rough: in our test on one face of a metal, it went from 0.8 to 1.9 N/m with the mesh and the thickness.", "The cut breaks 18.2 Y–In (3.19 to 3.50 Å) and 11.7 In–In (3.00 to 3.22 Å) bonds per nm², for the two new faces together.", "The slab is bare and stoichiometric. A learned potential (PET-OMat) chose its cut and starting positions, from which r²SCAN relaxed it. A reconstruction may have been missed, and no other thickness was tried."], "values": {"surface_energy_J_per_m2": 0.93, "work_function_eV": 4.04, "tensile_surface_stress_averaged_over_directions_N_per_m": 1.2, "outer_atoms_move_out_from_slab_middle_A": {"In": -0.08}}, "structure": {"cell": {"a": 9.879, "b": 8.059, "c": 10.364}, "sites": [["Y", "4c", 0, 0.1259, 0.25], ["Y", "8e", 0.2969, 0, 0], ["In", "4c", 0, 0.5097, 0.25], ["In", "8f", 0, 0.1904, 0.5467], ["In", "8g", 0.2156, 0.7918, 0.25]], "relaxed_in": "r²SCAN", "starting_structure": "a calculated one from the Materials Project", "slab": {"atoms": 32, "thickness_A": 10.7, "surface_cell": {"a": 6.37, "b": 12.17, "gamma": 84.0}}}, "ground_state": {"method": "r²SCAN", "program": "dft", "energy_above_hull_meV_per_atom": 0, "magnetic_order": "none"}, "notes_on_the_results": {"notes": ["Another cut of this face gives 0.9 J/m²."]}, "run_times": {"this_property": ["The learned potential PET-OMat, first guess at the structure, which DFT may not use (16 atoms): 10 s on 4 vCPUs (AMD EPYC).", "The learned potential PET-OMat, screening and relaxations of candidate slabs, 3 runs (at most 112 atoms): from 36 s (1 face) to 7.3 min (13 faces) on 16 vCPUs, summing to 8.8 min.", "r²SCAN relaxation in a fixed cell, 5 runs (cell with vacuum): from 22 s (16 atoms, 36 k-points, 5 steps) to 82 s (32 atoms, 24 k-points, 6 steps) on 16 vCPUs (AMD EPYC), summing to 3.9 min.", "r²SCAN single point, 8 runs: from 23 s (16 atoms, 81 k-points, cell with vacuum) to 64 s (16 atoms, 585 k-points) on 16 vCPUs (AMD EPYC), summing to 5.9 min.", "Together these used 5.0 vCPU-hours.", "These runs were for 5 cuts of its faces together."]}}